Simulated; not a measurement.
{"formula": "Cs2BeO2", "space_group": "C2/m", "property": "orbital make-up of the electronic states", "method": {"name": "r²SCAN, with Löwdin's projections of the states", "program": "our DFT code", "known_error": "In our tests on 61 crystals, our DFT code and VASP agreed within 0.05 eV on a centre and 1 point on a share nine times in ten, but another choice of orbitals often changes a share by 10 to 60% of itself, and typically moves a centre by 0.1 eV, or by 0.3 for an early metal's d and 0.7 for a metal's p."}, "notes": ["Our DFT code projects the states on free atoms' orbitals, made orthogonal by Löwdin's method, and our own script averages over energy, so counts and shares are approximate.", "A shell's centre is the mean energy of the middle 80% of its filled states, over all its element's atoms, and its marks are the means around their 10% and 90% points. Its count includes its share of the bonds, so a formally empty shell has one too.", "What a shell has below the lowest energy that is counted, as in the 2s bands of N, O and F, is left out, so its count can be short.", "Energies are from the valence-band top, and states are counted down to −12 eV, or −17 for Cs 5p. A shell may have gaps between its marks, so its centre is a mean and needn't be a level. Weight in a distant band can pull a mark far out, and the centre too.", "The shares of the highest filled and the lowest empty state are means over any states that are degenerate with them. Those within 0.3 eV can differ, since a flatter band nearby can outweigh that state.", "The empty d shell of Cs isn't projected on, so the other atoms' shares take in part of that weight.", "These states are calculated without spin–orbit coupling, which would split Cs 5p.", "The remaining notes are on the crystal's structure and ground state.", "The gap in r²SCAN is typically 20 to 30% too narrow, by our tests."], "caution": "Some of these results are doubtful; see the notes after them.", "values": {"filled_shells": {"Cs 5p": {"electrons_per_atom": 5.9, "centre_eV": -8.01, "lower_mark_eV": -8.7, "upper_mark_eV": -7.5}, "O 2p": {"electrons_per_atom": 5.2, "centre_eV": -1.36, "lower_mark_eV": -3.1, "upper_mark_eV": -0.2}}, "shares_within_0.3_eV_of_the_valence_band_top_percent": {"O 2p": 92, "the rest": 8}, "shares_within_0.3_eV_of_the_conduction_band_bottom_percent": {"O 2p": 2, "the rest": 98}, "shares_of_the_highest_filled_state_percent": {"O 2p": 93, "the rest": 7}, "shares_of_the_lowest_empty_state_percent": {"the rest": 100}}, "structure": {"cell": {"a": 12.461, "b": 5.927, "c": 8.653, "beta": 133.9}, "sites": [["Cs", "4i", 0.1224, 0, 0.3039], ["Cs", "4i", 0.2811, 0, 0.8805], ["Be", "4i", 0.4712, 0, 0.585], ["O", "4i", 0.3681, 0, 0.3304], ["O", "4i", 0.4246, 0, 0.7053]], "relaxed_in": "r²SCAN", "starting_structure": "a calculated one from the Alexandria database"}, "ground_state": {"method": "r²SCAN", "program": "our DFT code", "energy_above_hull_meV_per_atom": 0, "magnetic_order": "none"}, "notes_on_the_results": {"notes": ["The highest energy at which Cs 5p holds most of the states is −7.33 eV, and the next band begins 3.80 eV above that.", "The rest of the states lies in shells that aren't named, such as most elements' outer s, or in no orbital, as between the atoms. At the conduction-band bottom it is so large that the named shells are a poor description. Most metals' empty p shells aren't projected on, so their neighbours' counts and shares take in part of that weight."]}, "run_times": {"this_property": ["Our DFT code, r²SCAN single point with density of states (10 atoms, 5×5×5 k-mesh, 11×11×11 k-mesh for the density of states): 51 s on 16 vCPUs (Intel Xeon)."]}}